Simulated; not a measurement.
{"formula": "Cs2S5", "space_group": "P2_12_12_1", "property": "spin–orbit splittings at the band edges", "method": {"name": "r²SCAN with spin–orbit coupling", "program": "dft", "known_error": "In our tests on 11 semiconductors with no atom heavier than tellurium, r²SCAN's split-off energies were typically 5% under the measured ones (in Carrier and Wei, arXiv:cond-mat/0403409), while its gaps are usually too narrow, and its spin splittings have had only one test against measurement (Sakano et al., arXiv:1205.3005)."}, "notes": ["The bands, and so the gap, were made self-consistent with spin–orbit coupling, with no atom moved.", "Coordinates of k are in the reciprocal axes of the conventional cell.", "The remaining notes are on the crystal's structure and ground state.", "The gap in r²SCAN+rVV10 is typically 20 to 30% too narrow, by our tests."], "caution": "The crystal's structure or ground state is in some doubt; see the notes after the results.", "values": {"r²SCAN_gap_without_the_coupling_eV": 1.95, "r²SCAN_gap_with_the_coupling_eV": 1.94, "valence_top_at": "near k = (0.08, 0, 0)", "conduction_bottom_at": "near k = (0, 0.04, 0)", "valence_spin_splitting_meV": 10, "conduction_spin_splitting_meV": 1, "conduction_spin_splitting_coefficient_α_eV_Å": "under 0.05"}, "structure": {"cell": {"a": 6.741, "b": 7.165, "c": 18.106}, "sites": [["Cs", "4a", 0.075, 0.2375, 0.1611], ["Cs", "4a", 0.1058, 0.0762, 0.5184], ["S", "4a", 0.0473, 0.7315, 0.1556], ["S", "4a", 0.0664, 0.8968, 0.8094], ["S", "4a", 0.0705, 0.1236, 0.8817], ["S", "4a", 0.0893, 0.5738, 0.5243], ["S", "4a", 0.2564, 0.6892, 0.8493]], "relaxed_in": "r²SCAN+rVV10", "starting_structure": "a measured one from the Crystallography Open Database"}, "ground_state": {"method": "r²SCAN+rVV10", "program": "dft", "energy_above_hull_meV_per_atom": 0, "magnetic_order": "none"}, "notes_on_the_results": {"notes": ["Without the coupling, neither edge is a threefold level that lies clear of the other bands, so no split-off energy is given.", "Spins at the valence edge: the band's two branches lie 10 meV apart. The edge lies 0.078 Å⁻¹ from Γ, where time reversal makes them meet, and 8.6 meV higher than the band there. The mean of the two branches is higher at the edge too, and without the coupling the edge already lies 0.08 Å⁻¹ from Γ. So it has been moved by something besides the splitting, and no linear coefficient describes it. Close to Γ the band's branches part by 2αk, with α of 0.12 eV Å along [1 0 0], 0.06 along [0 0 1], and next to nothing at right angles to both, which doesn't count as the edge's.", "Spins at the conduction edge: the band's two branches lie within 1 meV of each other. Near Γ they have no splitting that is linear in k, or one with a coefficient under 0.05 eV Å. The fit gives about 0.020, which is too small to be resolved here.", "The remaining notes are on the crystal's structure and ground state.", "Learned potentials relaxed some other structures of this formula and put them higher, and DFT didn't calculate them, so one may still be lower."]}, "run_times": {"this_property": ["r²SCAN single point (28 atoms, 12 k-points): 25 s on 4 vCPUs (AMD EPYC).", "r²SCAN single point (28 atoms, 50 k-points): 28 s on 16 vCPUs (AMD EPYC).", "r²SCAN single point with band energies, 2 runs (28 atoms, 12 k-points): 14 s (bands at 6 k-points) and 28 s (bands at 33 k-points) on 16 vCPUs (AMD EPYC).", "r²SCAN single point with band energies (28 atoms, 12 k-points, bands at 4 k-points): 29 s on 4 vCPUs (AMD EPYC).", "r²SCAN+SOC single point with band energies (28 atoms, 12 k-points, with a search for the band edges over many further k-points): 4.1 min on 16 vCPUs (AMD EPYC).", "Together these used 88 vCPU-minutes."]}}